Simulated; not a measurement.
{"series": "recombinative desorption, as the crystal changes (reaction: Cl* + H* → HCl(g); face: (111); cover of the other sites: H; site: two neighbouring top atoms)", "what_changes": "the crystal", "about": "These values are gathered from the members' own records, and the series may have further members that aren't given here. A pair of members is compared in the methods that have both. The methods disagree on it if two put it in opposite orders, each by more than any stated margin, and it's otherwise too close to tell if one is within that margin. Signs are counted likewise. A percentage is null where the mean size is within the margin. Agreement between methods doesn't show that they're right.", "quantities": [{"quantity": "the largest rise on the whole way from the reactants to the products, any desorption included, in eV", "methods_and_checks": ["Plane-wave PAW DFT on slabs in the DFT code, with no zero-point terms. A learned potential proposed the structures, r²SCAN+rVV10 converged them, and any other method is a single point on those. This sort of step missed our check against measurements. Against 6 measured barriers to the desorption of H₂ from Si, Ge and diamond, and of HCl and HBr from Ge, with zero-point terms added and the lowest of our mechanisms for each, r²SCAN+rVV10 was off by 0.33 eV on average (15% of their mean size), and too high in 4. On the same structures the error was 0.34 eV (15%) in HSE06-D3(BJ), 0.43 eV (19%) in rev-vdW-DF2, 0.49 eV (21%) in RPBE. Of 8 differences over 0.3 eV between those cases, r²SCAN+rVV10 had the right sign in 8, and was off by 0.63 eV (39%) on average. Most of the references rest on desorption peaks with an assumed prefactor, and are uncertain by about 15%. The largest misses, on diamond, are each for one mechanism. RPBE has no dispersion term, so can put a state that dispersion binds, as it does a large adsorbed molecule, far too high. The methods' agreement is therefore also counted without it."], "members": [{"member": "Ge, at two neighbouring top atoms (Ge–Cl and Ge–H)", "note": "No saddle was found.", "r²SCAN+rVV10": 2.4, "HSE06-D3(BJ)": 2.42, "rev-vdW-DF2": 1.95, "RPBE": 1.65}, {"member": "Si, at two neighbouring top atoms (Si–Cl and Si–H)", "note": "Its own record lists a doubt.", "r²SCAN+rVV10": 3.2, "HSE06-D3(BJ)": 3.18, "rev-vdW-DF2": 3.17, "RPBE": 2.9}], "agreement": {"margin": 0.03, "all methods but RPBE": {"on_each_member's_sign": {"agree": 2, "disagree": 0}, "on_each_pair's_order": {"agree": 1, "disagree": 0}}, "all methods": {"on_each_member's_sign": {"agree": 2, "disagree": 0}, "on_each_pair's_order": {"agree": 1, "disagree": 0}}, "HSE06-D3(BJ) against r²SCAN+rVV10": {"on_each_member's_sign": {"agree": 2, "disagree": 0}, "on_each_pair's_order": {"agree": 1, "disagree": 0}, "mean_difference": 0.0, "mean_absolute_difference_as_percent_of_the_mean_size": 0.7, "mean_absolute_difference_in_changes_between_members_as_percent_of_their_mean_size": 5.0}, "rev-vdW-DF2 against r²SCAN+rVV10": {"on_each_member's_sign": {"agree": 2, "disagree": 0}, "on_each_pair's_order": {"agree": 1, "disagree": 0}, "mean_difference": -0.24, "mean_absolute_difference_as_percent_of_the_mean_size": 8.6, "mean_absolute_difference_in_changes_between_members_as_percent_of_their_mean_size": 52.5}, "RPBE against r²SCAN+rVV10": {"on_each_member's_sign": {"agree": 2, "disagree": 0}, "on_each_pair's_order": {"agree": 1, "disagree": 0}, "mean_difference": -0.525, "mean_absolute_difference_as_percent_of_the_mean_size": 18.8, "mean_absolute_difference_in_changes_between_members_as_percent_of_their_mean_size": 56.2}}}, {"quantity": "the reaction energy, in eV", "methods_and_checks": ["Plane-wave PAW DFT on slabs in the DFT code, with no zero-point terms. A learned potential proposed the structures, r²SCAN+rVV10 converged them, and any other method is a single point on those. This sort of step missed our check against measurements. Against 6 measured barriers to the desorption of H₂ from Si, Ge and diamond, and of HCl and HBr from Ge, with zero-point terms added and the lowest of our mechanisms for each, r²SCAN+rVV10 was off by 0.33 eV on average (15% of their mean size), and too high in 4. On the same structures the error was 0.34 eV (15%) in HSE06-D3(BJ), 0.43 eV (19%) in rev-vdW-DF2, 0.49 eV (21%) in RPBE. Of 8 differences over 0.3 eV between those cases, r²SCAN+rVV10 had the right sign in 8, and was off by 0.63 eV (39%) on average. Most of the references rest on desorption peaks with an assumed prefactor, and are uncertain by about 15%. The largest misses, on diamond, are each for one mechanism. RPBE has no dispersion term, so can put a state that dispersion binds, as it does a large adsorbed molecule, far too high. The methods' agreement is therefore also counted without it."], "members": [{"member": "Ge, at two neighbouring top atoms (Ge–Cl and Ge–H)", "r²SCAN+rVV10": 2.4, "HSE06-D3(BJ)": 2.42, "rev-vdW-DF2": 1.95, "RPBE": 1.65}, {"member": "Si, at two neighbouring top atoms (Si–Cl and Si–H)", "note": "Its own record lists a doubt.", "r²SCAN+rVV10": 3.2, "HSE06-D3(BJ)": 3.18, "rev-vdW-DF2": 3.17, "RPBE": 2.77}], "agreement": {"margin": 0.03, "all methods but RPBE": {"on_each_member's_sign": {"agree": 2, "disagree": 0}, "on_each_pair's_order": {"agree": 1, "disagree": 0}}, "all methods": {"on_each_member's_sign": {"agree": 2, "disagree": 0}, "on_each_pair's_order": {"agree": 1, "disagree": 0}}, "HSE06-D3(BJ) against r²SCAN+rVV10": {"on_each_member's_sign": {"agree": 2, "disagree": 0}, "on_each_pair's_order": {"agree": 1, "disagree": 0}, "mean_difference": 0.0, "mean_absolute_difference_as_percent_of_the_mean_size": 0.7, "mean_absolute_difference_in_changes_between_members_as_percent_of_their_mean_size": 5.0}, "rev-vdW-DF2 against r²SCAN+rVV10": {"on_each_member's_sign": {"agree": 2, "disagree": 0}, "on_each_pair's_order": {"agree": 1, "disagree": 0}, "mean_difference": -0.24, "mean_absolute_difference_as_percent_of_the_mean_size": 8.6, "mean_absolute_difference_in_changes_between_members_as_percent_of_their_mean_size": 52.5}, "RPBE against r²SCAN+rVV10": {"on_each_member's_sign": {"agree": 2, "disagree": 0}, "on_each_pair's_order": {"agree": 1, "disagree": 0}, "mean_difference": -0.59, "mean_absolute_difference_as_percent_of_the_mean_size": 21.1, "mean_absolute_difference_in_changes_between_members_as_percent_of_their_mean_size": 40.0}}}]}